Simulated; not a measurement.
{"formula": "Ca3InO", "space_group": "P6_3/mmc", "property": "electric field gradients and quadrupole couplings", "method": {"name": "r²SCAN", "program": "dft", "known_error": "In our tests on 74 crystals, none a known magnet or with a U, 83 quadrupole couplings lay typically 10% from the measured ones, but small ones can be far off, and in four salts with nearly degenerate d orbitals Fe's Mössbauer splittings were mostly 1.6 to 3 times too large."}, "notes": ["The gradients are for atoms at rest. Vzz is the tensor's principal value of largest size. A coupling is the size of eQVzz/h, for the isotope's tabulated quadrupole moment Q (Stone, IAEA, INDC(NDS)-0833, 2021).", "Spin–orbit coupling is left out, which can move the gradients at and beside In. In our tests it moved some heavy elements' by next to nothing, and Bi's in Bi₂Se₃ by over half.", "The gradients are those of the magnetic state, whose order, uneven filling of the orbitals or slight distortion can give a site a gradient or an asymmetry that the structure's symmetry forbids. Where it makes a site's atoms differ, the largest is given. An NQR line leaves out the hyperfine field of that order, which would split it.", "The remaining notes are on the crystal's structure and ground state.", "r²SCAN can give a metal moments that are too large, or that the real one lacks, and can choose the wrong order."], "caution": "Some of these results are doubtful; see the notes after them.", "values": {"sites": {"Ca": {"Vzz_1e21_V_per_m2": 1.75, "asymmetry": 0.91, "isotope": "43Ca", "quadrupole_coupling_size_MHz": 1.72, "highest_NQR_line_MHz": 0.336}, "In": {"Vzz_1e21_V_per_m2": 2.27, "asymmetry": 0.0, "Vzz_axis": "along c", "isotope": "115In", "quadrupole_coupling_size_MHz": 42.4, "highest_NQR_line_MHz": 7.06}, "O": {"Vzz_1e21_V_per_m2": -2.12, "asymmetry": 0.0, "isotope": "17O", "quadrupole_coupling_size_MHz": 1.31, "highest_NQR_line_MHz": 0.394}}}, "structure": {"cell": {"a": 6.906, "c": 5.792}, "sites": [["Ca", "6h", 0.8422, 0.6844, 0.25], ["In", "2c", "1/3", "2/3", 0.25], ["O", "2a", 0, 0, 0]], "relaxed_in": "r²SCAN", "starting_structure": "a calculated one from the Alexandria database"}, "ground_state": {"method": "r²SCAN", "program": "dft", "energy_above_hull_meV_per_atom": 22, "magnetic_order": "ferromagnetic"}, "notes_on_the_results": {"notes": ["By Löwdin's projections, In's p orbital along the axis of Vzz holds 0.99 electrons, and the two across it 0.97 each on average. These counts move charge from anions to cations, so they compare only between sites with like neighbours, and to about 0.03 electron. In our tests an imbalance of under 0.2 electron followed the gradient poorly.", "At Ca and O, a coarser mesh of k-points may change the gradient by up to a quarter, or by 0.04 × 10²¹ V/m² where it is small.", "Where the asymmetry is near 1, Vzz's sign and axis say little.", "The remaining notes are on the crystal's structure and ground state.", "The crystal lies 22 meV per atom above another structure of this formula, one from Alexandria in space group Pm-3m."]}, "run_times": {"this_property": ["r²SCAN single point with electric field gradients, 2 runs (10 atoms, spin-polarised): 25 s (891 k-points) and 55 s (2,016 k-points) on 16 vCPUs (AMD EPYC).", "r²SCAN single point (10 atoms, 576 k-points, spin-polarised): 25 s on 16 vCPUs (AMD EPYC).", "Together these used 28 vCPU-minutes."]}}